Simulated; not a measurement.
{"formula": "Mn3PdO8", "space_group": "R-3m", "property": "refractive index and optical absorption", "method": {"name": "r²SCAN+U+rVV10 by independent particles, moved to HSE06's gap, without excitons, local fields, phonons or spin–orbit coupling", "program": "dft", "known_error": "We have no test on magnets, and in our tests on 54 other crystals with direct gaps over 1.2 eV, it missed the refractive index measured below the gap by 3% on average."}, "notes": ["In a magnet one shift for all transitions is crude, and those within an ion's own shell, which colour many such crystals, are missing. Local fields would lower the index and the absorption most for light polarised perpendicular to its layers. In our tests on four layered semiconductors, that index less the one within the layers was 0.2 to 0.6 too high, so a large birefringence may be half the real one, and a small one many times too small or of the wrong sign.", "The onsets share the error of HSE06's gap. In our tests on 44 magnetic insulators of 3d metals, HSE06 missed the measured gap, mostly an edge of absorption, by 0.7 eV on average, and was usually too wide.", "Coordinates of k are in the reciprocal axes of the conventional cell.", "The remaining notes are on the crystal's structure and ground state.", "In our tests on oxides, the gap in r²SCAN with a U missed measured ones by 0.5 eV on average, and was about as often too wide as too narrow.", "r²SCAN+U+rVV10 can choose the wrong magnetic order, or give one to a crystal that really has none."], "caution": "The crystal's structure or ground state is in some doubt; see the notes after the results.", "structure": {"cell": {"a": 5.818, "c": 13.163}, "sites": [["Mn", "9d", 0.5, 0, 0.5], ["Pd", "3b", 0, 0, 0.5], ["O", "6c", 0, 0, 0.2384], ["O", "18h", 0.1604, 0.8396, 0.0937]], "relaxed_in": "r²SCAN+U+rVV10 (U = 1.7 eV on Mn)", "starting_structure": "a calculated one, made by putting other elements into a structure from the Materials Project or the Crystallography Open Database and relaxing it with the learned potential PET-OMat"}, "values": {"refractive_index_at_long_wavelengths": 2.56, "electronic_permittivity": 6.57, "refractive_index_at_589_nm": 2.73, "refractive_index_at_589_nm_by_polarisation": {"across c": 2.92, "along c": 2.29}, "birefringence_at_long_wavelengths": 0.554, "birefringence_at_589_nm": 0.635, "abbe_number": 12, "onset_of_direct_absorption_at_1_per_μm_eV": 3.27, "onset_above_band_gap_eV": 0.24, "onset_of_direct_absorption_at_10_per_μm_eV": 3.72, "direct_absorption_at_589_nm_per_μm": 0, "efficiency_of_an_ideal_solar_cell_0.5_μm_thick_by_direct_absorption_percent": 2.5}, "ground_state": {"method": "r²SCAN+U+rVV10", "program": "dft", "energy_above_hull_meV_per_atom": 81, "magnetic_order": "ferromagnetic", "kind_of_order_is_decided_in_this_method": false}, "notes_on_the_results": {"notes": ["Every transition is moved up by 1.28 eV, which makes the least direct gap 3.09 eV, as in HSE06. The band gap in HSE06 is 3.03 eV, and without a phonon or the flip of a spin nothing is absorbed between the two.", "The transition across r²SCAN+U+rVV10's least direct gap, at a point near k = (0, 0.41, 1.06), is weak: its Kane energy 2|p|²/m is 0.06 eV, as a mean over polarisations (0.00 across c and 0.17 along c). The first transition at that point whose mean Kane energy is 1 eV or more lies 0.89 eV higher.", "Some polarisation reaches 1 per μm at 3.11 eV, and at 3.44 eV all of them do, a spread of 0.33 eV. By axis, it is first reached at 3.44 eV across c and 3.11 eV along c.", "Up to 10 eV, the mean ε₂, smoothed by 0.1 eV, has peaks of 12 at 4.6 eV and 11 at 5.2 eV.", "Sunlight (AM1.5G) offers 1.7 mA/cm² above the band gap of 3.03 eV, of which a film 500 nm thick on a mirror, with no reflection at its front, absorbs 1.0 by direct transitions. With only the radiative loss of a perfect absorber with that gap, a film's efficiency would be 2.5%.", "The remaining notes are on the crystal's structure and ground state.", "The magnetic order is undecided, since the lowest states are too close to rank with confidence.", "The gap depends on the order: in r²SCAN+U+rVV10 and on the same k-points, another state, with opposed spins and no net moment, has a gap that is 0.13 eV wider."]}, "run_times": {"this_property": ["HSE06 single point with band energies (12 atoms, 4×4×4 k-mesh, bands at 4 k-points, spin-polarised): 35 s on 16 vCPUs (AMD EPYC).", "r²SCAN+U+rVV10 single point with independent-particle optics (12 atoms, 400 k-points, 111 bands, k·p interpolation between the k-points, spin-polarised): 35 s on 16 vCPUs (Intel Xeon).", "r²SCAN+U+rVV10 single point with independent-particle optics (12 atoms, 400 k-points, 1 k-point for the optics, 37 empty bands, spin-polarised): 24 s on 16 vCPUs (AMD EPYC).", "Together these used 25 vCPU-minutes."]}}